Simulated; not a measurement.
{"formula": "LaRh3GeB", "space_group": "Cmcm", "property": "Bader charges", "method": {"name": "r²SCAN, with Bader's analysis of the density", "program": "our DFT code", "known_error": "In our tests on over 100 crystals, our DFT code's and VASP's mean charges of an element differed by 0.01 e in the median, and by about 0.3 e at most, in perchlorates, where our DFT code's match a calculation with all the electrons."}, "notes": ["Sites are numbered by element in the order of the structure's list, and are given only where an element's atoms differ by 0.05 e or more.", "A Bader charge is not an oxidation state: in a salt it's usually smaller, and in an alloy it also counts how the atoms share the space.", "Our own script averages the atoms' charges, and gives any maximum of the density on a bond between two like atoms of a non-metal or metalloid to those atoms.", "Electrons between the atoms, as in an electride, count as an atom's unless the density has a maximum there."], "values": {"mean_charges_e": {"La": 1.6, "Rh": -0.61, "Ge": 0.09, "B": 0.13}, "charges_of_unlike_sites_e": {"Rh1": -0.9, "Rh2": -0.46}, "mean_basin_volumes_Å3": {"La": 21.2, "Rh": 19.3, "Ge": 16.1, "B": 7.2}}, "structure": {"cell": {"a": 5.755, "b": 12.303, "c": 5.783}, "sites": [["La", "4c", 0, 0.2462, 0.25], ["Rh", "4c", 0, 0.6931, 0.25], ["Rh", "8e", 0.2543, 0, 0], ["Ge", "4c", 0, 0.8882, 0.25], ["B", "4c", 0, 0.5253, 0.25]], "relaxed_in": "r²SCAN", "starting_structure": "a calculated one from the Alexandria database"}, "ground_state": {"method": "r²SCAN", "program": "our DFT code", "energy_above_hull_meV_per_atom": 48, "magnetic_order": "none"}, "run_times": {"this_property": ["Our DFT code, r²SCAN single point with Bader charges (12 atoms, 480 k-points): 20 s on 16 vCPUs (Intel Xeon)."]}}